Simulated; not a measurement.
{"formula": "ScTiZn2", "space_group": "P4/mmm", "property": "magnetic ordering temperature, exchange couplings and magnons", "method": {"name": "r²SCAN linear response, with a classical Monte Carlo", "program": "The DFT code and UppASD 6.0.2"}, "notes": ["The spins are turned slightly, with all the electrons free to relax, and the energy is mapped on E = −Σ J e·e over pairs of unit vectors, so a positive J favours parallel spins.", "The response is on a k-mesh of 768 points, with 92 empty bands and a smearing of 0.1 eV.", "The Curie–Weiss temperature is much rougher than an ordering temperature, and can have the wrong sign where couplings compete.", "A coupling's neighbours are the number of such pairs that an atom of its first site has, on average.", "The remaining notes are on the crystal's structure and ground state.", "r²SCAN can give a metal moments that are too large, or that the real one lacks, and can choose the wrong order."], "caution": "Some of these results are doubtful; see the notes after them.", "structure": {"cell": {"a": 3.271, "c": 6.312}, "sites": [["Sc", "1a", 0, 0, 0], ["Ti", "1b", 0, 0, 0.5], ["Zn", "2h", 0.5, 0.5, 0.2683]], "relaxed_in": "r²SCAN", "starting_structure": "a calculated one from the Alexandria database"}, "values": {"neel_temperature_K": 126, "mean_field_temperature_K": 174, "curie_weiss_temperature_K": -2.3, "model_keeps_the_order": true, "magnon_bandwidth_meV": 174, "fastest_magnon_speed_km_per_s": 33, "mean_spins_with_what_they_induce_μB": {"Ti": 1.08}, "chief_couplings": [{"pair": "Ti–Ti", "distance_Å": 3.27, "neighbours": 2, "spins": "opposed", "J_meV": -8.9}, {"pair": "Ti–Ti", "distance_Å": 3.27, "neighbours": 2, "spins": "parallel", "J_meV": 4.6}, {"pair": "Ti–Ti", "distance_Å": 4.63, "neighbours": 4, "spins": "opposed", "J_meV": -7.1}, {"pair": "Ti–Ti", "distance_Å": 6.31, "neighbours": 2, "spins": "parallel", "J_meV": 8.5}, {"pair": "Ti–Ti", "distance_Å": 6.54, "neighbours": 2, "spins": "parallel", "J_meV": 0.8}, {"pair": "Ti–Ti", "distance_Å": 6.54, "neighbours": 2, "spins": "parallel", "J_meV": 0.3}, {"pair": "Ti–Ti", "distance_Å": 7.83, "neighbours": 8, "spins": "opposed", "J_meV": 1.0}, {"pair": "Ti–Ti", "distance_Å": 9.09, "neighbours": 4, "spins": "parallel", "J_meV": 1.0}, {"pair": "Ti–Ti", "distance_Å": 9.09, "neighbours": 4, "spins": "parallel", "J_meV": 0.6}, {"pair": "Ti–Ti", "distance_Å": 12.62, "neighbours": 2, "spins": "parallel", "J_meV": 1.0}]}, "ground_state": {"method": "r²SCAN", "program": "dft", "energy_above_hull_meV_per_atom": 29, "magnetic_order": "antiferromagnetic"}, "notes_on_the_results": {"notes": ["In this calculation it is a metal. The moment on Sc (0.17 μB) counts as induced, and not as a spin.", "All of one atom's couplings add up to: Ti +65.3 meV. In such a sum each counts as positive where it favours this order. The model fades them out between 7 and 14 Å, and each sum is of the faded ones, though the chief couplings are given whole. Pairs that the crystal's symmetry relates have different couplings in this order, which no Heisenberg model on a rigid lattice would give. One cause may be that the order strains the cell, so that the pairs' lengths differ from those listed by up to 0.04 Å. The couplings are therefore averaged for all but the magnons, and then add up to: Ti +44.9 meV. In the model, parallel spins lie 23 meV per spin above this order, with the structure held.", "In the model this order is stable against every small turn, so no spiral, canting or other order lies lower.", "Moments this small change their size as they turn, which the model leaves out, so the temperatures may be wrong by a factor of two or more.", "The magnons are from linear spin-wave theory without anisotropy. The higher magnons would be broadened by the electrons' spin flips. The model holds these small moments at a fixed size, so its magnons may be far off.", "The remaining notes are on the crystal's structure and ground state.", "In its magnetic order, a distortion strains the crystal by up to 0.6%, which is averaged out in the structure that is given."]}, "run_times": {"this_property": ["r²SCAN single point (8 atoms, 108 k-points, spin-polarised, light settings): 7 s on 4 vCPUs (AMD EPYC).", "r²SCAN single point with exchange couplings (8 atoms, 768 k-points, spin-polarised): 13 min on 16 vCPUs (AMD EPYC).", "UppASD, classical Heisenberg Monte Carlo temperature scan with the model's ground state and spin waves (2 spins and 168 couplings per cell, supercells of some thousands of spins): 25 s on 16 vCPUs (AMD EPYC).", "Together these used 3.5 vCPU-hours."]}}